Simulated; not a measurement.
{"formula": "KLiUTe3", "space_group": "Cmcm", "property": "Bader charges", "method": {"name": "r²SCAN+rVV10, with Bader's analysis of the density", "program": "our DFT code", "known_error": "In our tests on over 100 crystals, our DFT code's and VASP's mean charges of an element differed by 0.01 e in the median, and by about 0.3 e at most, in perchlorates, where our DFT code's match a calculation with all the electrons."}, "notes": ["Sites are numbered by element in the order of the structure's list, and are given only where an element's atoms differ by 0.05 e or more.", "A Bader charge is not an oxidation state: in a salt it's usually smaller, and in an alloy it also counts how the atoms share the space.", "Our own script averages the atoms' charges, and gives any maximum of the density on a bond between two like atoms of a non-metal or metalloid to those atoms.", "The values leave out spin–orbit coupling.", "The remaining notes are on the crystal's structure and ground state.", "A partly filled 5f shell has several states in r²SCAN, and a calculation can end in one that is up to 0.1 eV per atom above the lowest, with another gap and another ranking of the magnetic orders.", "The ground state's moments on uranium are the spins alone, without the orbital moments that spin–orbit coupling brings. The real moments on uranium, and their order, may be quite different, or they may vanish.", "With moments on an open 5f shell, the gap in r²SCAN+rVV10 was typically one to two thirds of HSE06's in our tests, both without spin–orbit coupling, which may narrow them.", "With spin–orbit coupling a gap in r²SCAN+rVV10 is usually too narrow, so it needn't be nearer the real one than the gap without.", "r²SCAN+rVV10 can choose the wrong magnetic order, or give one to a crystal that really has none."], "caution": "The crystal's structure or ground state is in some doubt; see the notes after the results.", "values": {"mean_charges_e": {"K": 0.82, "Li": 0.86, "U": 1.79, "Te": -1.16}, "charges_of_unlike_sites_e": {"Te1": -1.24, "Te2": -1.12}, "mean_basin_volumes_Å3": {"K": 22.7, "Li": 3.7, "U": 22.9, "Te": 49.0}}, "structure": {"cell": {"a": 4.51, "b": 14.922, "c": 11.671}, "sites": [["K", "4c", 0, 0.2528, 0.25], ["Li", "4c", 0, 0.5351, 0.25], ["U", "4a", 0, 0, 0], ["Te", "4c", 0, 0.9336, 0.25], ["Te", "8f", 0, 0.3666, 0.5531]], "relaxed_in": "r²SCAN+rVV10", "starting_structure": "a calculated one from the Open Quantum Materials Database"}, "ground_state": {"method": "r²SCAN+rVV10", "program": "our DFT code", "energy_above_hull_meV_per_atom": 11, "magnetic_order": "antiferromagnetic"}, "notes_on_the_results": {"notes": ["The remaining notes are on the crystal's structure and ground state.", "The ground state's band edges weren't searched for again with spin–orbit coupling, so its gap with that may be too wide."]}, "run_times": {"this_property": ["Our DFT code, r²SCAN+rVV10 single point with Bader charges, with its SCF unconverged (24 atoms, 144 k-points, spin-polarised): 7.6 min on 16 vCPUs (AMD EPYC).", "Our DFT code, r²SCAN+rVV10 single point with Bader charges (24 atoms, 144 k-points, spin-polarised): 44 min on 32 vCPUs (Intel Xeon).", "Together these used 25 vCPU-hours."]}}